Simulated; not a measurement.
{"formula": "ZrMnCuSi2", "space_group": "I-4m2", "property": "magnetic ground state among collinear orders", "method": {"name": "r²SCAN", "program": "dft", "known_error": "On metals of V to Ni other than oxides and halides in our tests, it told rightly whether a magnet has a net moment or is an antiferromagnet in 82 of 96, made strong magnets' net moments 14% too large on average, and gave moments to 13 of 22 that have no magnetic order. Its competing phases and elements may have used any of our builds. Put on one zero, their energies agreed within 0.13 meV per atom in nine of ten, but about one magnetic run in fifty ended in another state."}, "notes": ["The moments are spins alone, and a site's is that within a sphere whose radius is about 0.4 of its atom's shortest bond.", "Plain r²SCAN's moments in the antiferromagnetic metals that we tested were about right where the measured ones are large, but 1 to 2 μB too high where those are about 2 μB or less. Plain r²SCAN also gives moments, small or large, to many metals that have no magnetic order."], "caution": "Some of these results are doubtful; see the notes after them.", "structure": {"cell": {"a": 3.742, "c": 10.454}, "sites": [["Zr", "2a", 0, 0, 0], ["Mn", "2c", 0, 0.5, 0.25], ["Cu", "2d", 0, 0.5, 0.75], ["Si", "4e", 0, 0, 0.3898]], "relaxed_in": "r²SCAN", "starting_structure": "a calculated one from the Open Quantum Materials Database"}, "values": {"magnetic_order": "antiferromagnetic", "kind_of_order_is_decided_in_this_method": true, "net_moment_μB_per_formula_unit": 0.0, "site_moments_μB": {"Zr": [0.03, -0.03], "Mn": [2.76, -2.76], "Si": [0.04, -0.04, 0.0]}, "list_of_orders": [{"order": "parallel spins", "energy_meV_per_magnetic_atom": 0}, {"order": "spins opposed in 1/4 of the Mn–Mn pairs at 3.77 Å and 3/4 at 5.80 Å", "energy_meV_per_magnetic_atom": 7.0}, {"order": "the ground state's order (spins opposed in half of the Mn–Mn pairs at 3.77 Å and half at 5.80 Å)", "energy_meV_per_magnetic_atom": 7.9}, {"order": "spins opposed in none of the Mn–Mn pairs at 3.77 Å and all at 5.80 Å", "energy_meV_per_magnetic_atom": 12.8}, {"order": "spins opposed in all of the Mn–Mn pairs at 3.77 Å and half at 5.80 Å", "energy_meV_per_magnetic_atom": 32}]}, "ground_state": {"method": "r²SCAN", "program": "dft", "energy_above_hull_meV_per_atom": 52}, "notes_on_the_results": {"notes": ["By their coarse meshes of k-points, the list's energies can be several meV off.", "Spins are opposed in half of the Mn–Mn pairs at 3.74 Å and in all at 5.29 Å. The spins form alternating (101) layers, 3.5 Å apart.", "This is the lowest state found from ten collinear starts. The list's distances and energies, per Mn, are from rougher runs with fewer k-points, on the structure relaxed from parallel spins. With the two compared states relaxed and with the full k-points, this state lies 12.8 meV per Mn below parallel spins. The list leaves out the state without moments, which lies at +752.", "In its magnetic order, a distortion strains the crystal by up to 0.6% and shifts atoms by up to 0.02 Å, which is averaged out in the structure that is given."]}}